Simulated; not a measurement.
{"formula": "Tm3B5O12", "space_group": "Pmna", "property": "effective masses", "method": {"name": "r²SCAN without spin–orbit coupling or phonons, as the bare bands' conductivity masses, averaged over each edge's carriers at 300 K", "program": "Our DFT code and BoltzTraP2 26.3.1"}, "notes": ["A carrier's mass is the harmonic mean over directions.", "The distance to the next band is the least at one k-point, among the states within 0.1 eV of the edge.", "Real 4f levels, which are left out, can lie within the gap, and then take the place of a band edge.", "Coordinates of k are in the reciprocal axes of the conventional cell.", "The remaining notes are on the crystal's structure and ground state.", "The measured crystal that matches it was made under high pressure, and may be only metastable at normal pressure.", "Tm is calculated as trivalent, with its 4f electrons held in the core, so their moment and levels are left out. Its PAW file is pslibrary's, regenerated with an added f projector that was set by agreement with VASP.", "The gap in r²SCAN is usually too narrow, but the 4f levels that are left out, above all Pr's and Tb's, can really lie inside a wide gap, and make the real one narrower still."], "caution": "Some of these results are doubtful; see the notes after them.", "values": {"electron_mass_mₑ": 1.4, "electron_masses_by_direction_mₑ": {"along b": 1.3, "along a": 1.3, "along c": 1.6}, "electron_density_of_states_mass_mₑ": 1.3, "effective_density_of_conduction_states_at_300_K_per_cm3": 3.5e+19, "conduction_bottom_at": "Γ", "distance_to_the_next_conduction_band_eV": 0.1, "hole_mass_mₑ": 5.6, "hole_masses_by_direction_mₑ": {"along c": 2.5, "along b": 14, "along a": 18}, "hole_density_of_states_mass_mₑ": 7.3, "effective_density_of_valence_states_at_300_K_per_cm3": 5e+20, "valence_top_at": "near k = (0, 0.38, 0)", "distance_to_the_next_valence_band_eV": 0.0}, "structure": {"cell": {"a": 12.738, "b": 4.569, "c": 12.42}, "sites": [["Tm", "4e", 0.1323, 0, 0], ["Tm", "8i", 0.1354, -0.0019, 0.3065], ["B", "4f", 0.3384, 0.5, 0], ["B", "4h", 0, 0.4567, 0.6263], ["B", "4h", 0, 0.4626, 0.8506], ["B", "8i", 0.2019, 0.4678, 0.1509], ["O", "4g", 0.25, 0.3402, 0.25], ["O", "4h", 0, 0.2417, 0.9301], ["O", "4h", 0, 0.2399, 0.3602], ["O", "4h", 0, 0.3034, 0.7386], ["O", "8i", 0.095, 0.3392, 0.1452], ["O", "8i", 0.0959, 0.3346, 0.5743], ["O", "8i", 0.2042, 0.2212, 0.8483], ["O", "8i", 0.2332, 0.3085, 0.4356]], "relaxed_in": "r²SCAN", "starting_structure": "a measured one from the Crystallography Open Database"}, "ground_state": {"method": "r²SCAN", "program": "our DFT code", "energy_above_hull_meV_per_atom": 5, "magnetic_order_without_4f_moments": "none"}, "notes_on_the_results": {"on_the_method": {"known_error": "We have no test on bands as narrow as its holes', whose masses depend strongly on the functional, and whose real carriers often hop as small polarons."}}, "run_times": {"this_property": ["Our DFT code, r²SCAN single point with band energies, 7 runs (80 atoms, 12 k-points): from 37 s (bands at 1 k-point) to 12 min (bands at 320 k-points) on 16 vCPUs, summing to 36 min.", "BoltzTraP2, band interpolation and Boltzmann transport (80 atoms, 15 bands, 335 irreducible k-points): 11 s on 4 vCPUs (AMD EPYC).", "Together these used 9.7 vCPU-hours."]}}